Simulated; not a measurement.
{"formula": "PbIn2CrF8", "space_group": "P-1", "property": "effective masses", "method": {"name": "r²SCAN+U without spin–orbit coupling or phonons, as the bare bands' conductivity masses, averaged over each edge's carriers at 300 K", "program": "The DFT code and BoltzTraP2 26.3.1"}, "notes": ["A carrier's mass is the harmonic mean over directions.", "The distance to the next band is the least at one k-point, among the states within 0.1 eV of the edge.", "A density-of-states mass is that of one band with both spins which would hold as many carriers.", "Spin–orbit coupling on its heavy atoms can change the masses markedly.", "The moments are held in their order, which a real crystal may have lost at 300 K. Another order, even of nearly the same energy, can halve or double a heavy mass.", "These masses can depend strongly on the U, and with the same U two codes differed by a quarter in one of our tests. Real carriers in such a crystal may hop as small polarons, which are left out.", "Coordinates of k are in the reciprocal axes of the conventional cell.", "The remaining notes are on the crystal's structure and ground state.", "In our tests on five chlorides and bromides, the gap in r²SCAN with a U was up to 1.5 eV too narrow. We have tested no fluoride, whose gap may be several eV too narrow.", "r²SCAN+U can choose the wrong magnetic order, or give one to a crystal that really has none."], "caution": "Some of these results are doubtful; see the notes after them.", "values": {"electron_mass_mₑ": 0.77, "electron_masses_by_direction_mₑ": {"at 12° from c": 0.44, "at 7° from a": 1.0, "at 14° from the normal to the ac plane": 1.5}, "electron_density_of_states_mass_mₑ": 0.53, "effective_density_of_conduction_states_at_300_K_per_cm3": 9.8e+18, "conduction_bottom_at": "zone-boundary point k = (0, 0.5, −0.5)", "distance_to_the_next_conduction_band_of_its_spin_eV": 1.53, "distance_to_the_conduction_bottom_of_the_other_spin_eV": 0.25, "hole_mass_mₑ": 24, "hole_masses_by_direction_mₑ": {"at 2° from c": 15, "at 8° from [110]": 30, "at 4° from [1−10]": 41}, "hole_density_of_states_mass_mₑ": 14, "effective_density_of_valence_states_at_300_K_per_cm3": 1.4e+21, "valence_top_at": "zone-boundary point k = (0.5, −0.5, 0)", "distance_to_the_next_valence_band_of_its_spin_eV": 0.43, "distance_to_the_valence_top_of_the_other_spin_eV": 0.87}, "structure": {"cell": {"a": 5.252, "b": 5.513, "c": 6.429, "alpha": 91.87, "beta": 93.02, "gamma": 92.4}, "sites": [["Pb", "1a", 0, 0, 0], ["In", "2i", 0.459, 0.5404, 0.715], ["Cr", "1b", 0, 0, 0.5], ["F", "2i", 0.1034, 0.7358, 0.6745], ["F", "2i", 0.1671, 0.2302, 0.7117], ["F", "2i", 0.3703, 0.1039, 0.2363], ["F", "2i", 0.3026, 0.6051, 0.0356]], "relaxed_in": "r²SCAN+U (U = 1 eV on Cr)", "starting_structure": "a calculated one from the Alexandria database"}, "ground_state": {"method": "r²SCAN+U", "program": "dft", "energy_above_hull_meV_per_atom": 78, "magnetic_order": "ferromagnetic", "kind_of_order_is_decided_in_this_method": false}, "notes_on_the_results": {"notes": ["HSE06 puts the valence top at zone-boundary point k = (0, 0, 0.5), so the holes' masses may differ from these.", "The remaining notes are on the crystal's structure and ground state.", "The magnetic order is undecided, since the lowest states are too close to rank with confidence.", "The gap depends on the order: in r²SCAN+U and on the same k-points, another state, with opposed spins and no net moment, has a gap that is 0.11 eV wider."], "on_the_method": {"known_error": "We have no test on magnets or on bands as narrow as its holes', whose masses depend strongly on the functional and the U, and whose real carriers often hop as small polarons."}}, "run_times": {"this_property": ["r²SCAN+U single point with band energies, 5 runs (12 atoms, 224 k-points, spin-polarised): from 16 s (bands at 287 k-points) to 54 s (bands at 320 k-points) on 16 vCPUs, summing to 3.5 min.", "BoltzTraP2, band interpolation and Boltzmann transport (12 atoms, 4 bands, 650 irreducible k-points): 12 s on 4 vCPUs (AMD EPYC).", "Together these used 57 vCPU-minutes."]}}